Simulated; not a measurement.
{"series": "H at the asymmetric 70° boundary (10 -6 -4 1)/(8 -6 -2 -9) of Ru (hcp)", "what_changes": "the coverage", "about": "These values are gathered from the members' own records, and the series may have further members that aren't given here. A pair of members is compared in the methods that have both. The methods disagree on it if two put it in opposite orders, each by more than any stated margin, and it's otherwise too close to tell if one is within that margin. Signs are counted likewise. A percentage is null where the mean size is within the margin. Agreement between methods doesn't show that they're right.", "quantities": [{"quantity": "the added specific resistance at 300 K, in fΩ m²", "methods_and_checks": ["Plane-wave DFT, of one flat boundary in a small repeat, which r²SCAN relaxed from learned potentials' proposals. Clean, it has about 0.76 fΩ m² in r²SCAN. A resistance is from the Landauer transmission, and leaves out the perfect crystals' ballistic one. We found no usable measurement of what a known amount of an impurity adds to a boundary's resistance. On elemental metals' clean boundaries this method missed its lab check, as in earlier studies, since real polycrystals resisted up to several times as much. These energies haven't been compared with measurements."], "members": [{"member": "1.99 per nm²", "r²SCAN": -0.005, "PBEsol": -0.007, "LAK": -0.004}, {"member": "3.97 per nm²", "r²SCAN": 0.001, "PBEsol": 0.0, "LAK": 0.003}, {"member": "7.94 per nm²", "note": "The host has changed its form, which the added resistance includes. With the guests taken out again, r²SCAN relaxes it to 0.50 eV a repeat above the clean form, where it has 0.734 fΩ m² against the clean form's 0.76. Fewer than two of the independent searches ended on a form that r²SCAN puts within 0.03 J/m² of this one, so a lower one may well exist.", "r²SCAN": 0.086, "PBEsol": 0.079, "LAK": 0.093}], "agreement": {"margin": 0.01, "all methods": {"on_each_member's_sign": {"agree": 1, "disagree": 0, "too_close_to_tell": 2}, "on_each_pair's_order": {"agree": 2, "disagree": 0, "too_close_to_tell": 1}}, "PBEsol against r²SCAN": {"on_each_member's_sign": {"agree": 1, "disagree": 0, "too_close_to_tell": 2}, "on_each_pair's_order": {"agree": 2, "disagree": 0, "too_close_to_tell": 1}, "mean_difference": -0.00333, "mean_absolute_difference_as_percent_of_the_mean_size": 10.9, "mean_absolute_difference_in_changes_between_members_as_percent_of_their_mean_size": 6.6}, "LAK against r²SCAN": {"on_each_member's_sign": {"agree": 1, "disagree": 0, "too_close_to_tell": 2}, "on_each_pair's_order": {"agree": 2, "disagree": 0, "too_close_to_tell": 1}, "mean_difference": 0.00333, "mean_absolute_difference_as_percent_of_the_mean_size": 10.9, "mean_absolute_difference_in_changes_between_members_as_percent_of_their_mean_size": 6.6}}}, {"quantity": "the segregation energy from the bulk, in eV for each guest, which favours the boundary if negative", "methods_and_checks": ["Plane-wave DFT, of one flat boundary in a small repeat, which r²SCAN relaxed from learned potentials' proposals. Clean, it has about 0.76 fΩ m² in r²SCAN. A resistance is from the Landauer transmission, and leaves out the perfect crystals' ballistic one. We found no usable measurement of what a known amount of an impurity adds to a boundary's resistance. On elemental metals' clean boundaries this method missed its lab check, as in earlier studies, since real polycrystals resisted up to several times as much. These energies haven't been compared with measurements."], "members": [{"member": "1.99 per nm²", "r²SCAN": -0.41, "PBEsol": -0.38, "RPBE": -0.36}, {"member": "3.97 per nm²", "r²SCAN": -0.38, "PBEsol": -0.36, "RPBE": -0.33}, {"member": "7.94 per nm²", "note": "The host has changed its form, which the added resistance includes. With the guests taken out again, r²SCAN relaxes it to 0.50 eV a repeat above the clean form, where it has 0.734 fΩ m² against the clean form's 0.76. Fewer than two of the independent searches ended on a form that r²SCAN puts within 0.03 J/m² of this one, so a lower one may well exist.", "r²SCAN": -0.36, "PBEsol": -0.34, "RPBE": -0.32}], "agreement": {"margin": 0.1, "all methods": {"on_each_member's_sign": {"agree": 3, "disagree": 0}, "on_each_pair's_order": {"agree": 0, "disagree": 0, "too_close_to_tell": 3}}, "PBEsol against r²SCAN": {"on_each_member's_sign": {"agree": 3, "disagree": 0}, "on_each_pair's_order": {"agree": 0, "disagree": 0, "too_close_to_tell": 3}, "mean_difference": 0.0233, "mean_absolute_difference_as_percent_of_the_mean_size": 6.1, "mean_absolute_difference_in_changes_between_members_as_percent_of_their_mean_size": null}, "RPBE against r²SCAN": {"on_each_member's_sign": {"agree": 3, "disagree": 0}, "on_each_pair's_order": {"agree": 0, "disagree": 0, "too_close_to_tell": 3}, "mean_difference": 0.0467, "mean_absolute_difference_as_percent_of_the_mean_size": 12.2, "mean_absolute_difference_in_changes_between_members_as_percent_of_their_mean_size": null}}}]}